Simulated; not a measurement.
{"material": "amorphous SiO₂/largely crystalline HfO₂ with an oxide layer of 50% Ag and 50% V", "family": "dipole layers between amorphous silica and largely crystalline hafnia", "design": {"dopant": "Ag", "codopant": "V", "share": 50}, "added_cations_1e14_per_cm2": {"Ag": 3.63, "V": 3.63}, "method": "Learned potentials made this structure. NEP89 quenched the two films, and PET-MAD relaxed them, and then, with every mass set to 25 u, melted the middle of the stack at 5000 K, held it at 3200 K for 4.5 ps, cooled it to 1400 K in 9 ps and then to 100 K, and relaxed it. r²SCAN at 500 eV (PAW, Γ point, dipole correction) then relaxed it for up to 12 steps, towards 0.12 eV/Å. Atoms tagged 0 stayed where the potentials put them, and those tagged 2 moved as one body. The undoped stacks' and crystalline oxides' values were calculated beforehand in the DFT code, with the same PAW files. A threshold shift is the vacuum step of a blank, which is the same stack with a layer of HfO₂, less this stack's.", "check_against_measurements": "This method missed its check: for six elements, differences between mean shifts were 0.32 V off, where 0.25 was allowed and predicting no change gives 0.44. That supports a large change's direction, and not its size. The other quantities are unchecked. No measured shift was compared for Ag. No measured shift was compared for V.", "limits": "There is no silicon channel, gate metal or fixed charge, and the layer was put at the interface by hand. The potentials have no explicit long-range electrostatics. PET-MAD's energies favour large dipoles more than r²SCAN's do, so it probably exaggerates differences between layers. The slab's free faces can set its gap. The melt's height is fixed by an assumed volume for each oxide, which the added thickness mostly repeats.", "note": "This is one small glass. Its step scatters from glass to glass by 0.6 to 1.2 V, depending on the layer, so only the mean of many is a prediction. A state's shares are as the DFT code divides it among the atoms, and another division would give other shares.", "zero_of_the_shifts": "The blank only adds HfO₂ to HfO₂, which should shift nothing, yet its vacuum step lies 0.26 ± 0.05 V from that of the stack with no layer, for an unknown cause. So the zero of these shifts is unsure by about that much, and those from the blank were mostly more negative than the measured ones.", "threshold_shift_of_all_cells_V": {"mean": -0.588, "standard_error": 0.077, "cells": 123, "mean_from_the_stack_with_no_layer": -0.32}, "r2SCAN": {"vacuum_step_hafnia_less_silica_eV": -0.482, "slab_gap_eV": 0.736, "highest_filled_state_shares": {"O": 0.35, "Si": 0.02, "Hf": 0.01, "V": 0.03, "Ag": 0.58}, "lowest_empty_state_shares": {"O": 0.24, "Si": 0.0, "Hf": 0.03, "V": 0.72, "Ag": 0.0}, "threshold_shift_V": -1.162, "largest_force_left_eV_per_angstrom": 0.099, "dopants": {"Ag": {"effective_coordination_number": 3.66, "oxygen_bond_angstrom": 2.347, "share_of_its_oxygens_on_Si": 0.6, "share_of_its_oxygens_on_Hf": 0.4}, "V": {"effective_coordination_number": 3.92, "oxygen_bond_angstrom": 1.717, "share_of_its_oxygens_on_Si": 0.12, "share_of_its_oxygens_on_Hf": 0.75}}, "Si_O_Si_bridges": 43, "oxygens_on_one_Si": 9, "O_O_bonds": 0}, "structure_from_the_learned_potentials": {"cell_angstrom": [10.5, 10.5, 29.0], "elements": "O O O O O O Si Si Si O O O Si O Si Si Si Si O O O O O Si O O O Si O O Si O O O Si O O O Si O O Si O O O O O Si Si O Si O O O O O Si O O Si O Si O Si Si Si O O Si O O O O Hf Hf O Hf Hf O O Hf O O O Hf O O O O O O O Hf O Hf O O O O O Hf Hf O O O Hf Hf Hf O Hf O Hf O O O Hf O Hf O O O O O Hf O O O O O Hf O O Hf O Hf O O O Hf O O Hf Hf O O O O O O V O O O V O V O V O O Ag Ag Ag Ag", "tags": "11001100000011010001100001110101101101101100000100001011100001010101011112222112122221212122212121222122211211112112121221211112221211111111221211111111111111111111", "positions_angstrom": [[0.317, 5.158, 11.71], [2.638, 6.234, 11.376], [2.245, 6.961, 5.825], [9.739, 0.756, 5.039], [1.909, 0.896, 10.848], [8.014, 1.23, 10.043], [4.377, 3.445, 6.607], [8.325, 4.834, 6.387], [2.793, 5.748, 6.754], [3.972, 4.904, 5.974], [1.731, 2.239, 8.677], [9.006, 8.667, 5.366], [5.342, 0.976, 12.45], [4.706, 10.44, 15.787], [6.05, 4.673, 8.615], [9.175, 1.46, 11.182], [5.438, 9.182, 6.443], [8.047, 7.608, 6.163], [8.058, 1.578, 6.809], [2.203, 3.574, 10.948], [3.9, 8.113, 10.095], [2.16, 9.079, 7.576], [0.265, 2.458, 6.615], [9.608, 6.411, 8.398], [4.755, 3.789, 8.167], [6.727, 3.549, 9.613], [3.568, 1.455, 17.962], [0.944, 10.049, 11.086], [3.973, 8.956, 5.768], [5.644, 6.192, 16.662], [6.451, 1.424, 6.687], [8.426, 2.19, 12.401], [2.244, 4.478, 13.4], [10.213, 9.863, 7.246], [9.41, 5.962, 11.562], [8.35, 4.816, 12.095], [1.187, 9.284, 5.168], [5.672, 6.211, 9.109], [5.874, 3.248, 14.577], [9.506, 5.06, 7.5], [9.258, 6.106, 9.922], [1.859, 4.906, 11.886], [5.422, 9.258, 8.086], [1.712, 4.614, 7.225], [3.032, 2.526, 6.493], [6.487, 8.022, 6.036], [5.645, 2.652, 5.975], [4.548, 7.378, 8.816], [9.346, 2.083, 5.949], [3.34, 6.514, 8.066], [2.411, 8.58, 6.04], [6.914, 4.845, 7.234], [3.286, 8.343, 15.472], [8.411, 7.38, 7.772], [0.507, 9.551, 9.633], [10.3, 2.444, 10.5], [1.39, 2.358, 10.252], [0.404, 7.352, 8.169], [8.251, 6.157, 5.45], [1.647, 2.975, 7.248], [6.047, 0.08, 5.883], [3.1, 7.782, 11.543], [5.942, 1.275, 8.22], [8.512, 3.629, 13.175], [10.173, 9.781, 5.625], [6.565, 1.888, 9.677], [8.738, 3.546, 5.465], [5.492, 1.391, 10.82], [0.667, 8.96, 8.19], [7.362, 3.781, 14.309], [1.862, 8.867, 11.699], [4.756, 4.367, 14.802], [3.322, 2.16, 15.332], [2.072, 4.492, 22.429], [9.069, 4.486, 22.435], [0.32, 0.35, 22.137], [0.326, 7.075, 23.53], [6.946, 7.635, 16.598], [5.619, 9.062, 20.271], [7.323, 5.601, 22.15], [8.858, 5.428, 18.236], [7.323, 0.352, 22.144], [5.575, 5.932, 23.961], [0.305, 3.072, 21.946], [3.822, 1.822, 23.53], [3.904, 0.319, 12.846], [2.07, 0.682, 23.947], [9.904, 3.601, 14.005], [5.569, 3.12, 23.915], [2.115, 9.655, 20.326], [2.08, 8.375, 23.893], [3.839, 8.324, 21.942], [0.317, 1.824, 23.529], [9.322, 7.306, 12.361], [3.83, 7.077, 23.53], [9.642, 1.485, 15.983], [9.076, 8.372, 23.907], [6.435, 8.331, 14.872], [2.076, 5.935, 23.953], [2.064, 3.122, 23.896], [5.576, 9.737, 22.426], [2.2, 5.66, 18.71], [9.072, 0.677, 23.955], [3.825, 0.352, 22.135], [5.58, 8.374, 23.905], [7.33, 2.825, 19.854], [7.535, 8.365, 19.754], [5.575, 4.486, 22.438], [7.344, 9.128, 17.925], [3.91, 2.817, 19.772], [2.156, 4.252, 20.299], [5.524, 5.263, 18.352], [5.567, 0.677, 23.953], [9.169, 9.482, 20.302], [1.93, 7.074, 20.175], [7.32, 1.823, 23.537], [9.138, 1.956, 19.376], [9.071, 9.736, 22.428], [5.643, 1.785, 19.706], [9.078, 5.93, 23.959], [3.83, 3.073, 21.949], [0.788, 10.195, 18.225], [3.827, 5.599, 22.145], [0.385, 8.355, 19.666], [1.244, 3.31, 16.105], [5.492, 4.27, 20.313], [8.642, 6.646, 16.604], [9.063, 3.12, 23.913], [7.318, 3.07, 21.952], [2.074, 9.741, 22.422], [7.016, 6.602, 18.901], [0.322, 5.598, 22.144], [3.778, 8.303, 19.873], [3.422, 9.509, 18.3], [0.212, 3.137, 19.847], [9.007, 4.314, 20.316], [0.354, 4.734, 18.561], [9.405, 7.106, 19.373], [4.886, 9.185, 14.052], [4.114, 6.613, 18.971], [0.32, 8.323, 21.944], [7.328, 7.077, 23.537], [2.837, 4.231, 15.253], [7.329, 8.321, 21.947], [5.858, 2.381, 16.018], [4.135, 7.916, 12.724], [2.559, 5.782, 16.51], [0.849, 7.398, 15.024], [3.766, 4.132, 18.217], [4.413, 1.434, 16.384], [1.317, 7.566, 17.835], [7.218, 4.077, 18.301], [9.21, 4.041, 16.732], [10.082, 3.048, 15.719], [6.272, 10.286, 12.973], [2.257, 0.208, 18.781], [1.942, 1.756, 19.745], [2.009, 7.476, 16.135], [10.06, 0.161, 11.707], [5.5, 2.376, 13.26], [9.13, 7.031, 14.454], [2.402, 1.905, 13.178], [8.695, 0.393, 17.665], [3.878, 0.112, 9.362]]}, "structure_after_r2SCAN": {"cell_angstrom": [10.5, 10.5, 29.0], "elements": "O O O O O O Si Si Si O O O Si O Si Si Si Si O O O O O Si O O O Si O O Si O O O Si O O O Si O O Si O O O O O Si Si O Si O O O O O Si O O Si O Si O Si Si Si O O Si O O O O Hf Hf O Hf Hf O O Hf O O O Hf O O O O O O O Hf O Hf O O O O O Hf Hf O O O Hf Hf Hf O Hf O Hf O O O Hf O Hf O O O O O Hf O O O O O Hf O O Hf O Hf O O O Hf O O Hf Hf O O O O O O V O O O V O V O V O O Ag Ag Ag Ag", "tags": "11001100000011010001100001110101101101101100000100001011100001010101011112222112122221212122212121222122211211112112121221211112221211111111221211111111111111111111", "positions_angstrom": [[0.489, 5.358, 11.667], [2.847, 6.267, 11.33], [2.245, 6.961, 5.825], [9.739, 0.756, 5.039], [1.928, 0.91, 10.863], [8.012, 1.246, 10.052], [4.377, 3.445, 6.607], [8.325, 4.834, 6.387], [2.793, 5.748, 6.754], [3.972, 4.904, 5.974], [1.731, 2.239, 8.677], [9.006, 8.667, 5.366], [5.376, 1.216, 12.426], [4.991, 10.696, 15.714], [6.05, 4.673, 8.615], [9.201, 1.452, 11.171], [5.438, 9.182, 6.443], [8.047, 7.608, 6.163], [8.058, 1.578, 6.809], [2.232, 3.603, 10.928], [3.931, 8.181, 10.046], [2.16, 9.079, 7.576], [0.265, 2.458, 6.615], [9.608, 6.411, 8.398], [4.755, 3.789, 8.167], [6.773, 3.57, 9.582], [3.916, 1.818, 17.888], [0.974, 10.054, 11.082], [3.973, 8.956, 5.768], [5.962, 6.539, 16.502], [6.451, 1.424, 6.687], [8.524, 2.194, 12.418], [2.453, 4.602, 13.349], [10.213, 9.863, 7.246], [9.515, 6.028, 11.521], [8.544, 4.802, 11.999], [1.187, 9.284, 5.168], [5.668, 6.217, 9.087], [6.134, 3.476, 14.488], [9.506, 5.06, 7.5], [9.283, 6.1, 9.901], [2.004, 4.974, 11.847], [5.422, 9.258, 8.086], [1.712, 4.614, 7.225], [3.032, 2.526, 6.493], [6.487, 8.022, 6.036], [5.645, 2.652, 5.975], [4.566, 7.403, 8.79], [9.346, 2.083, 5.949], [3.34, 6.514, 8.066], [2.411, 8.58, 6.04], [6.914, 4.845, 7.234], [3.415, 8.731, 15.327], [8.411, 7.38, 7.772], [0.534, 9.569, 9.625], [10.328, 2.442, 10.496], [1.423, 2.369, 10.263], [0.404, 7.352, 8.169], [8.251, 6.157, 5.45], [1.647, 2.975, 7.248], [6.047, 0.08, 5.883], [3.199, 7.841, 11.523], [5.942, 1.275, 8.22], [8.737, 3.658, 13.103], [10.173, 9.781, 5.625], [6.577, 1.922, 9.658], [8.738, 3.546, 5.465], [5.448, 1.552, 10.778], [0.667, 8.96, 8.19], [7.656, 3.925, 14.268], [1.906, 8.872, 11.674], [5.071, 4.649, 14.703], [3.657, 2.446, 15.257], [2.427, 4.922, 22.27], [9.424, 4.916, 22.276], [0.675, 0.781, 21.978], [0.68, 7.506, 23.371], [7.245, 7.994, 16.446], [5.96, 9.483, 20.11], [7.678, 6.031, 21.991], [9.208, 5.821, 18.089], [7.678, 0.782, 21.985], [5.93, 6.362, 23.802], [0.66, 3.502, 21.787], [4.176, 2.253, 23.371], [3.947, 0.602, 12.903], [2.425, 1.113, 23.788], [10.193, 3.629, 13.826], [5.924, 3.55, 23.755], [2.457, 10.086, 20.179], [2.435, 8.806, 23.734], [4.194, 8.755, 21.782], [0.671, 2.254, 23.37], [9.339, 7.401, 12.245], [4.185, 7.508, 23.37], [9.95, 1.804, 15.979], [9.431, 8.803, 23.748], [6.614, 8.628, 14.739], [2.431, 6.366, 23.794], [2.419, 3.552, 23.737], [5.93, 10.167, 22.266], [2.548, 6.058, 18.563], [9.427, 1.108, 23.796], [4.18, 0.782, 21.976], [5.935, 8.804, 23.746], [7.68, 3.245, 19.705], [7.867, 8.761, 19.596], [5.93, 4.917, 22.278], [7.618, 9.498, 17.769], [4.258, 3.218, 19.628], [2.517, 4.675, 20.142], [5.867, 5.652, 18.206], [5.922, 1.107, 23.794], [9.506, 9.9, 20.13], [2.275, 7.515, 19.976], [7.674, 2.254, 23.378], [9.485, 2.376, 19.255], [9.426, 10.167, 22.269], [5.999, 2.208, 19.552], [9.433, 6.36, 23.8], [4.184, 3.503, 21.789], [1.095, 10.588, 18.08], [4.182, 6.03, 21.986], [0.698, 8.768, 19.501], [1.555, 3.568, 15.982], [5.841, 4.68, 20.157], [8.962, 7.039, 16.488], [9.418, 3.551, 23.754], [7.672, 3.5, 21.793], [2.428, 10.172, 22.262], [7.342, 6.996, 18.756], [0.677, 6.028, 21.985], [4.127, 8.722, 19.702], [3.709, 9.886, 18.128], [0.56, 3.547, 19.7], [9.352, 4.742, 20.157], [0.702, 5.125, 18.402], [9.727, 7.513, 19.239], [5.012, 9.407, 13.979], [4.456, 7.02, 18.812], [0.674, 8.753, 21.785], [7.683, 7.508, 23.377], [3.163, 4.509, 15.173], [7.684, 8.752, 21.788], [6.17, 2.621, 15.923], [4.244, 8.088, 12.673], [2.857, 6.113, 16.36], [1.076, 7.583, 14.821], [4.107, 4.511, 18.058], [4.731, 1.695, 16.311], [1.533, 7.926, 17.638], [7.576, 4.473, 18.136], [9.562, 4.448, 16.536], [10.39, 3.339, 15.609], [6.325, 10.501, 12.825], [2.558, 0.6, 18.647], [2.25, 2.172, 19.578], [2.194, 7.762, 15.962], [10.078, 0.15, 11.692], [5.698, 2.616, 13.179], [9.288, 7.197, 14.336], [2.228, 1.921, 13.421], [8.967, 0.746, 17.614], [3.919, 0.121, 9.495]]}, "run_times": ["melt and quench of 2 cells with the learned potential PET-MAD, 64 runs (164 atoms): 2,254 to 5,257 s each on 4 vCPUs (AMD EPYC, Intel Xeon).", "r²SCAN relaxation, 126 runs (164 atoms): 85 to 1,202 s each on 16 vCPUs (AMD EPYC, Intel Xeon).", "HSE06 single point, 4 runs (164 atoms): 884 to 1,703 s each on 16 vCPUs (Intel Xeon)."]}